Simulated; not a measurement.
{"formula": "CeCrF5", "space_group": "C2/c", "property": "electric field gradients and quadrupole couplings", "method": {"name": "r²SCAN+U (U = 1 eV on Ce and 1 eV on Cr)", "program": "dft", "known_error": "In our tests on 74 crystals, none a known magnet or with a U, 83 quadrupole couplings lay typically 10% from the measured ones, but small ones can be far off, and in four salts with nearly degenerate d orbitals Fe's Mössbauer splittings were mostly 1.6 to 3 times too large."}, "notes": ["The gradients are for atoms at rest. Vzz is the tensor's principal value of largest size. A coupling is the size of eQVzz/h, for the isotope's tabulated quadrupole moment Q (Stone, IAEA, INDC(NDS)-0833, 2021). A site's number counts its element's sites in the structure's order.", "Spin–orbit coupling is left out, which can move the gradients at and beside Ce. In our tests it moved some heavy elements' by next to nothing, and Bi's in Bi₂Se₃ by over half.", "The gradients are those of the magnetic state, whose order, uneven filling of the orbitals or slight distortion can give a site a gradient or an asymmetry that the structure's symmetry forbids. Where it makes a site's atoms differ, the largest is given. An NQR line leaves out the hyperfine field of that order, which would split it.", "The remaining notes are on the crystal's structure and ground state.", "In our tests on five chlorides and bromides, the gap in r²SCAN with a U was up to 1.5 eV too narrow. We have tested no fluoride, whose gap may be several eV too narrow.", "r²SCAN+U can choose the wrong magnetic order, or give one to a crystal that really has none."], "caution": "Some of these results are doubtful; see the notes after them.", "structure": {"cell": {"a": 9.184, "b": 7.348, "c": 7.625, "beta": 113.32}, "sites": [["Ce", "4e", 0, 0.4429, 0.25], ["Cr", "4a", 0, 0, 0], ["F", "4e", 0, 0.1046, 0.25], ["F", "8f", 0.0128, 0.3217, 0.9643], ["F", "8f", 0.2295, 0.0364, 0.6214]], "relaxed_in": "r²SCAN+U (U = 1 eV on Ce and 1 eV on Cr)", "starting_structure": "a calculated one from the Alexandria database"}, "values": {"sites": {"Ce": {"Vzz_1e21_V_per_m2": null}, "Cr": {"Vzz_1e21_V_per_m2": -5.06, "asymmetry": 0.16, "Vzz_axis": "at 86° to its shortest bond (to F)", "isotope": "53Cr", "quadrupole_coupling_size_MHz": 18.4, "highest_NQR_line_MHz": 9.22}, "F1": {"Vzz_1e21_V_per_m2": -6.28, "asymmetry": 0.89}, "F2": {"Vzz_1e21_V_per_m2": -2.41, "asymmetry": 0.48}, "F3": {"Vzz_1e21_V_per_m2": 6.55, "asymmetry": 0.03}}}, "ground_state": {"method": "r²SCAN+U", "program": "dft", "energy_above_hull_meV_per_atom": 90, "magnetic_order": "ferromagnetic", "kind_of_order_is_decided_in_this_method": false}, "notes_on_the_results": {"notes": ["In 10²¹ V/m², Vzz comes out as +5.35 (asymmetry 0.42) at Ce. That isn't given as a value, since the f shell may be partly filled, and this calculation can't be relied on for which of its orbitals are filled.", "By Löwdin's projections, Cr's d orbitals hold 4.38 electrons, and dxy + dx²−y² − (dxz + dyz)/2 − dz² is −0.68, with z along the axis of Vzz. These counts move charge from anions to cations, so they compare only between sites with like neighbours, and to about 0.03 electron. A positive imbalance makes Vzz more positive, but uneven p orbitals, which aren't counted, often outweigh it.", "Where the asymmetry is near 1, Vzz's sign and axis say little.", "The remaining notes are on the crystal's structure and ground state.", "The lowest calculated mixture of competing phases rests on the fitted energy of Cr, with which that metal's compounds are usually off by 0.1 eV for each of its atoms, and seldom by over 0.3. Alloys and other metal-rich compounds of Cr are left out in r²SCAN+U, and one of them might lower the mixture.", "The magnetic order is undecided, since the lowest states are too close to rank with confidence.", "The electrons with a U may settle in several states, and this is the lowest that a search found in this cell."]}, "run_times": {"this_property": ["r²SCAN+U single point with electric field gradients (14 atoms, 192 k-points, spin-polarised): 40 s on 16 vCPUs (Intel Xeon).", "r²SCAN+U single point (14 atoms, 192 k-points, spin-polarised): 50 s on 16 vCPUs (Intel Xeon).", "Together these used 24 vCPU-minutes."]}}